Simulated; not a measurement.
{"subject": "Segregation of Ti in place of Si to the metastable form of the coincidence interface of C54 TiSi2(001) with N-terminated TiN(111)", "series": ["Guests in place of Si at the metastable form of the coincidence interface of C54 TiSi2(001) with N-terminated TiN(111), in which the guest changes", "Ti in place of Si at the interfaces of TiSi2 (C54), in which the other material or the faces that meet changes"], "method": "Plane-wave PAW r²SCAN, at a cutoff of 510 eV, with no spin–orbit coupling, zero-point energy or entropy. The periodic cell has 253 sites and one guest for every 1.38 nm² of the interface, 12.6 Å from its images. Its size is fixed, and its second interface, whose atoms are held, is 11.9 Å away across the TiSi2. The learned potential PET-MAD proposed forms at the interface from 110 starts. r²SCAN relaxed 8 of those forms, mostly the likeliest to be lowest. The perfect crystal, in a cell of 96 sites, was searched likewise. A guest beside a vacancy wasn't tried, and a large one may lie lower there. Nor was it tried on the sites of the TiN or inside that, where it may lie lower. Relaxations ran to 0.015 eV/Å, looser than the program's default, on 4 k-points with a Gaussian smearing of 0.25 eV. Each energy is a single point on 21 k-points, at a smearing of 0.15 eV, with a search for lower electronic states, extrapolated to no smearing. In those the program solves a few k-points and interpolates to the rest, which isn't its default, and the search's trials take a coarser mesh. The other cells' meshes are about as dense. The other methods are such single points on r²SCAN's lowest structures, scaled to their own volume of TiSi2: PBEsol (480 eV, lengths × 0.996) and RPBE (480 eV, lengths × 1.0114). Neighbours are an element's atoms up to 1.25 times as far as its nearest. A segregation energy is a form's energy less that of the guest's lowest form in the perfect crystal, so a negative one means that the interface binds it. Whether the guest would dissolve or precipitate isn't tested.", "known_errors": "In our tests on 6 cases at interfaces, twice the area moved the lowest segregation energy by 0.04 eV on average (8% of the mean size, and at most 0.11 eV), and the change in the work of separation by 0.07 eV on average (8% of the mean size, and at most 0.18 eV). Harder searches on other potentials found a form over 0.05 eV lower, in the bulk or at the interface, in none of 20 random cases, and on the faces in 4 of 20. None of those tests had a compound wire or SiO2. ", "lab_check": "Too few measurements could be compared to pass or fail our segregation energies at interfaces. Against the only one, a loosely measured enthalpy at Al's interface with Al₂O₃, r²SCAN bound the guest too weakly, by 57% of the measured size.", "clean_interface": {"method": "r²SCAN", "surface_cells_of_wire_and_partner": [7, 19], "angle_between_their_shortest_lattice_vectors_deg": 4.2, "wire_strain_percent": 0, "partner_principal_strains_percent": [-3.1, -3.6], "wire_thickness_A": 11.9, "partner_thickness_A": 9.1, "wire_atoms_in_a_full_layer": 21, "wire_atoms_added_at_the_interface": -6, "wires_outer_layers": [{"atoms": 15, "spacing_from_the_partners_first_layer_A": 1.22}], "pairs_across_the_interface": {"Si-N": {"shortest_A": 1.71, "within_2.18_A": {"pairs_per_nm2": 15.3, "mean_A": 1.82}}, "Si-Ti": {"shortest_A": 2.61, "within_3.25_A": {"pairs_per_nm2": 13.1, "mean_A": 2.88}}, "Ti-N": {"shortest_A": 1.96, "within_2.77_A": {"pairs_per_nm2": 10.9, "mean_A": 2.06}}, "Ti-Ti": {"shortest_A": 2.81, "within_3.84_A": {"pairs_per_nm2": 10.9, "mean_A": 2.97}}}, "work_of_separation_J_m2": 3.77, "parted_face": "The faces keep the interface's own arrangement or number of atoms, so they aren't both perfect.", "work_of_adhesion_against_a_perfect_face_J_m2": 3.34, "work_of_parting_one_layer_within_the_wire_J_m2": 2.65, "found_by": "learned potentials' searches over translations and the number of the wire's formula units, with the lowest forms relaxed in r²SCAN. The orientation and termination were chosen, and the interface was kept sharp.", "antisites": "The clean interface already has Ti near a site of the crystal's Si (0.5 Å from the plane). Sites here are named by their atoms in the clean cell. So a guest or vacancy in such an atom's place is really on the other sublattice, and its binding includes that antisite's removal, while the other element in its place restores the crystal's order."}, "doubts": ["Some of these results are doubtful; see the notes after them."], "in_the_perfect_crystal": [{"form": "in place of Si", "r²SCAN": {"site_without_the_guest": {"neighbours": "5 Si at a mean 2.66 Å and 5 Ti at a mean 2.67 Å", "Voronoi_volume_A3": 13.9}, "guest_to_neighbours_A": {"Si": [2.6, 2.61, 2.71, 2.71, 2.74, 3.05, 3.05, 3.19, 3.19], "Ti": [2.62, 2.62, 2.77, 2.82, 2.83]}, "guest_Voronoi_volume_A3": 14.4, "largest_move_of_the_host_A": 0.1, "guest_Bader_charge_e": 1.01, "guest_Hirshfeld_moment_muB": 0.0}, "PBEsol": {"guest_Hirshfeld_moment_muB": 0.0}, "RPBE": {"guest_Hirshfeld_moment_muB": 0.0}}], "at_the_interface": [{"form": "in place of Si, 0.5 Å from the plane", "such_places_per_nm2": 0.73, "r²SCAN": {"site_without_the_guest": {"neighbours": "2 N at a mean 1.77 Å", "Voronoi_volume_A3": 12.7}, "guest_off_that_site_A": 0.71, "guest_to_neighbours_A": {"N": [1.97, 2.0, 2.12], "Si": [2.69, 2.7, 2.98, 3.05]}, "guest_Voronoi_volume_A3": 12.7, "largest_move_of_the_host_A": 0.34, "guest_Bader_charge_e": 1.58, "guest_Hirshfeld_moment_muB": 0.0, "segregation_energy_eV": -3.52}, "PBEsol": {"guest_Hirshfeld_moment_muB": 0.0}, "RPBE": {"guest_Hirshfeld_moment_muB": 0.0}}, {"form": "off its site, 0.5 Å from the plane, with one Si site left empty 1.7 Å away", "such_places_per_nm2": 0.73, "r²SCAN": {"site_without_the_guest": {"neighbours": "1 N at a mean 1.71 Å", "Voronoi_volume_A3": 14.1}, "guest_off_that_site_A": 1.69, "guest_to_neighbours_A": {"N": [2.03, 2.05, 2.11], "Si": [2.52, 2.65, 2.79, 2.99], "Ti": [2.8, 2.89, 2.91, 2.94, 2.97, 2.97, 3.07, 3.45]}, "guest_Voronoi_volume_A3": 12.4, "largest_move_of_the_host_A": 0.83, "guest_Bader_charge_e": 1.48, "guest_Hirshfeld_moment_muB": 0.0, "segregation_energy_eV": -3.5}}, {"form": "off its site, 0.6 Å from the plane, with one Si site left empty 2.1 Å away", "such_places_per_nm2": 0.73, "r²SCAN": {"site_without_the_guest": {"neighbours": "2 N at a mean 1.86 Å and 4 Si at a mean 2.71 Å", "Voronoi_volume_A3": 12.7}, "guest_off_that_site_A": 2.07, "guest_to_neighbours_A": {"N": [2.04, 2.06, 2.1], "Si": [2.47, 2.91, 2.96, 3.0]}, "guest_Voronoi_volume_A3": 14.0, "largest_move_of_the_host_A": 0.37, "guest_Bader_charge_e": 1.57, "guest_Hirshfeld_moment_muB": 0.0, "segregation_energy_eV": -3.07}}, {"form": "in place of Si, 0.4 Å from the plane", "such_places_per_nm2": 0.73, "r²SCAN": {"site_without_the_guest": {"neighbours": "3 N at a mean 1.86 Å", "Voronoi_volume_A3": 11.8}, "guest_to_neighbours_A": {"N": [1.99, 2.04, 2.06], "Si": [2.62, 2.95, 2.98, 2.99, 3.13], "Ti": [2.74, 2.84, 2.93, 3.0, 3.0, 3.13]}, "guest_Voronoi_volume_A3": 13.0, "largest_move_of_the_host_A": 0.2, "guest_Bader_charge_e": 1.51, "guest_Hirshfeld_moment_muB": 0.0, "segregation_energy_eV": -2.95}}, {"form": "in place of Si, 0.5 Å from the plane", "such_places_per_nm2": 0.73, "r²SCAN": {"site_without_the_guest": {"neighbours": "1 N at a mean 1.73 Å and 3 Si at a mean 2.56 Å", "Voronoi_volume_A3": 14.0}, "guest_off_that_site_A": 1.48, "guest_to_neighbours_A": {"N": [2.02, 2.03, 2.09], "Si": [2.54, 2.74, 2.79, 2.95]}, "guest_Voronoi_volume_A3": 12.5, "largest_move_of_the_host_A": 1.08, "guest_Bader_charge_e": 1.5, "guest_Hirshfeld_moment_muB": 0.0, "segregation_energy_eV": -2.9}}, {"form": "in place of Si, 0.7 Å from the plane", "such_places_per_nm2": 0.73, "r²SCAN": {"site_without_the_guest": {"neighbours": "2 N at a mean 1.79 Å", "Voronoi_volume_A3": 11.6}, "guest_off_that_site_A": 0.66, "guest_to_neighbours_A": {"N": [2.0, 2.01, 2.31], "Si": [2.54, 2.65, 2.69, 2.7, 3.06], "Ti": [2.63, 2.92, 3.02]}, "guest_Voronoi_volume_A3": 12.7, "largest_move_of_the_host_A": 0.45, "guest_Bader_charge_e": 1.55, "guest_Hirshfeld_moment_muB": 0.0, "segregation_energy_eV": -2.79}}, {"form": "in place of Si, 0.4 Å from the plane (the tightest site)", "such_places_per_nm2": 0.73, "r²SCAN": {"site_without_the_guest": {"neighbours": "3 N at a mean 1.84 Å", "Voronoi_volume_A3": 11.3}, "guest_to_neighbours_A": {"N": [1.98, 1.99, 2.01], "Ti": [2.66, 2.81, 2.9, 2.91, 2.99, 3.15], "Si": [2.69, 2.89, 2.97, 3.13, 3.27, 3.31]}, "guest_Voronoi_volume_A3": 12.4, "largest_move_of_the_host_A": 0.17, "guest_Bader_charge_e": 1.47, "guest_Hirshfeld_moment_muB": 0.24, "segregation_energy_eV": -2.37}}, {"form": "in place of Si, 2.7 Å from the plane (the roomiest site)", "such_places_per_nm2": 0.73, "r²SCAN": {"site_without_the_guest": {"neighbours": "5 Si at a mean 2.65 Å and 4 Ti at a mean 2.71 Å", "Voronoi_volume_A3": 16.2}, "guest_to_neighbours_A": {"Si": [2.61, 2.63, 2.65, 2.69, 2.69, 3.15], "Ti": [2.8, 2.81, 2.84, 2.84, 3.48], "N": [3.54, 3.78, 3.88, 4.21]}, "guest_Voronoi_volume_A3": 17.0, "largest_move_of_the_host_A": 0.2, "guest_Bader_charge_e": 1.07, "guest_Hirshfeld_moment_muB": 0.0, "segregation_energy_eV": -1.3}}], "lowest_form": {"segregation_energy_eV": {"r²SCAN": -3.52, "PBEsol": -3.51, "RPBE": -3.29}, "agreement": "The methods agree on the sign. In r²SCAN, PBEsol and RPBE the interface binds the guest. They span 0.23 eV, or 7% of the largest."}, "cohesion": {"method": "The cell is parted between its two materials by 13 Å of vacuum, with a dipole correction, and relaxed. The change in the work of separation is the guest's energy on the faces less that in its lowest form at the interface (Rice and Wang's measure), so a positive one strengthens it and a negative one embrittles it. This is ideal brittle parting, with no plasticity, and it matters only as far as the guest gathers there. r²SCAN relaxed 6 of the potential's forms on the faces. The two materials stay joined at the cell's second interface.", "lab_check": "This sort missed its lab check, of the sign of a guest's effect on adhesion. With the guest in the lowest form that counted on either face, r²SCAN (in some cases r²SCAN+rVV10) had the right sign in 12 of 13 cases where it lowers a measured adhesion, and in 6 of 11 where it raises one (3 of 11 before we found values on oxides' faces unsound, and stopped counting them). With the guest kept on the wire's face those were 9 of 13 and 9 of 11. Most of the measurements are loose, and a bare face can be far more reactive than a real one.", "doubts": ["Some of these results are doubtful; see the notes after them."], "with_the_guest_on_the_face_of_the_wire": {"form": "in place of Si, 2.0 Å beneath the outermost plane of the face of TiSi2", "r²SCAN": {"site_without_the_guest": {"neighbours": "5 Si at a mean 2.61 Å and 4 Ti at a mean 2.79 Å", "Voronoi_volume_A3": 16.2}, "guest_off_that_site_A": 0.72, "guest_to_neighbours_A": {"Si": [2.54, 2.56, 2.62, 2.69, 2.71, 3.08], "Ti": [2.95, 3.02, 3.06, 3.25, 3.28, 3.31, 3.5]}, "guest_Voronoi_volume_A3": 18.9, "largest_move_of_the_host_A": 0.83, "guest_Bader_charge_e": 1.2, "guest_Hirshfeld_moment_muB": 0.1, "change_in_work_function_eV": 0.12, "segregation_energy_eV": -1.84}, "PBEsol": {"guest_Hirshfeld_moment_muB": 0.0}, "RPBE": {"guest_Hirshfeld_moment_muB": 0.02}, "change_in_work_of_separation_eV_per_guest": {"r²SCAN": 1.68, "PBEsol": 1.79, "RPBE": 1.63}}, "with_the_guest_on_the_face_of_the_other_material": {"form": "1.1 Å beyond the outermost plane of the face of TiN, with one Si site left empty on the other face", "r²SCAN": {"site_without_the_guest": {"neighbours": "2 Si at a mean 2.51 Å and 3 Ti at a mean 2.59 Å"}, "guest_to_neighbours_A": {"N": [1.83, 1.83, 1.84]}, "largest_move_of_the_host_A": 0.29, "guest_Bader_charge_e": 1.91, "guest_Hirshfeld_moment_muB": 0.0, "change_in_work_function_eV": -1.88}, "PBEsol": {"guest_Hirshfeld_moment_muB": 0.0}, "RPBE": {"guest_Hirshfeld_moment_muB": 0.0}}, "notes_on_the_results": {"doubts": ["Relaxed again without the guest, the host of the form on the TiSi2 ends in another form, 0.16 eV below the clean parted cell in r²SCAN. The guest's energies there count from that host. If it takes that form only once the guest has gone, they're too high by as much.", "Relaxed again without the guest, the host of the form on the TiN ends in another form, 0.46 eV below the clean parted cell in r²SCAN. The guest's energies there count from that host. If it takes that form only once the guest has gone, they're too high by as much.", "In r²SCAN and RPBE, on the faces, the cell without the guest is magnetic, which may be an artefact.", "The clean TiSi2 parts more easily within itself, so this isn't where the joint would break, and its own atoms may also gain by staying on the other face.", "So its faces are metastable, and the value of a guest that disturbs them is unsure by up to about 1.8 eV."]}}, "structure": {"about": "The lowest form at the interface, relaxed in r²SCAN, in Å, from the guest outwards. The interface is normal to z.", "cell": [[11.873, 4.132, 0.0], [2.315, 12.397, 0.0], [0.235, 0.012, 21.025]], "atoms": "Ti 0.00 0.00 0.00; N -1.42 -0.63 1.20; N 1.42 -0.82 1.15; N 0.21 1.77 1.15; Si -0.95 1.27 -2.18; Si 1.57 -0.15 -2.19; Ti -0.07 -1.58 2.36; Ti -0.87 -1.46 -2.33; Ti -1.40 1.04 2.33; Ti 2.92 -0.05 0.02; Ti -1.22 2.70 0.02; Si 0.06 -2.93 -0.51; Ti 1.46 0.80 2.48; Si 1.69 2.52 0.27; N -0.14 -3.27 1.17; N 2.92 1.58 1.22; N 0.00 0.08 3.66; N -2.81 2.07 1.14; Ti 1.55 2.66 -2.19; Si -3.15 -0.04 -2.25; Ti -2.92 -1.33 2.30; Si 1.77 -2.84 -2.21; Ti 2.70 -1.78 2.40; Si -3.73 -1.58 -0.32; Ti 0.24 3.46 2.41; Si -0.77 -0.01 -4.43; N -4.34 -0.50 1.05; N 4.23 -1.18 1.18; N -1.60 -2.32 3.58; Si 3.81 1.26 -2.16; N -3.32 -3.05 0.75; N 1.78 4.06 1.23; N -2.86 0.29 3.60; N 1.28 -2.54 3.66; N -1.12 4.34 1.17; N 2.81 -3.56 1.04; N 2.88 -0.16 3.66; N -1.24 2.69 3.63; Si -0.78 4.11 -2.16; N 1.66 2.48 3.69; Si 1.53 1.25 -4.31; Si -0.97 -4.12 -2.27; Ti -3.20 2.74 -2.30; Ti 3.99 -1.49 -2.24; Ti 1.56 -1.45 -4.37; Ti -1.67 -3.96 2.30; Si 4.10 -2.65 0.10; Si -3.16 -2.83 -2.42; Ti -4.19 1.19 2.33; Ti 1.17 -4.21 2.38; Si -4.04 2.93 0.06; Ti 4.36 0.56 2.39; Ti -1.48 -0.66 4.82; Ti -2.62 3.67 2.46; Ti 3.22 3.19 2.44; Ti -0.81 2.69 -4.39; Ti 0.14 1.76 4.91; Ti 1.41 -0.88 4.95; Si -0.83 -2.82 -4.45; Si -3.19 1.31 -4.44; Ti -3.18 -1.41 -4.50; Si 5.53 1.30 -0.49; Ti 3.17 4.88 0.01; Ti -0.21 -3.24 4.85; Si -1.53 -5.67 -0.48; Ti -2.75 1.99 4.85; Si 4.02 -0.04 -4.36; Si -3.90 -4.47 -0.20; Si 1.59 5.31 -2.18; Ti 3.04 1.50 4.93; N -1.75 -5.64 1.22; N -0.32 -4.91 3.60; N -4.47 -2.12 3.57; Ti -5.48 -1.46 -2.37; Si 3.97 -4.22 -2.10; Si 1.60 4.05 -4.37; Si 4.10 4.06 -2.20; N 4.17 -2.75 3.64; N 4.61 3.96 1.14; N -4.12 2.89 3.63; Si 1.62 -4.17 -4.33; N 4.53 2.22 3.65; N 0.41 5.09 3.64; N -1.36 1.03 6.09; N -0.12 -1.58 6.15; N 1.51 0.81 6.16; Ti -4.63 -3.77 2.36; Ti 3.97 2.67 -4.36; Ti -3.10 -3.06 4.85; Ti -4.38 -0.46 4.81; Si 3.95 -2.86 -4.35; Ti 1.93 5.81 2.36; Ti 2.68 -3.48 4.91; Si 0.37 -0.77 -6.56; Ti 4.29 -1.13 4.92; Ti 1.79 4.14 4.89; Ti -1.12 4.36 4.91; N -3.20 -4.70 3.57; Si -3.14 4.10 -4.43; Ti -3.19 -5.55 -2.33; N -6.07 -2.88 1.22; Si 0.44 2.01 -6.54; Si -3.12 -4.18 -4.48; N -2.97 -1.39 6.05; Ti -1.98 0.61 -6.59; N 3.29 4.87 3.64; Si -0.87 5.40 -4.38; N 2.78 -1.82 6.18; N 0.28 3.41 6.13; Ti 5.98 2.96 2.33; Si -5.50 -0.03 -4.47; Ti 2.76 0.66 -6.50; Ti -0.76 -5.59 -4.35; Si -1.93 -2.10 -6.62; Si -5.44 -4.20 -2.19; N -4.64 -5.43 1.10; Si 2.83 -2.10 -6.44; Ti -0.01 0.11 7.41; Ti 0.44 -3.51 -6.51; N -1.72 -3.98 6.08; Ti 6.06 4.39 -0.15; N 1.17 -4.18 6.13; N -4.24 1.24 6.08; N 3.52 6.56 1.17; Ti -3.28 -6.40 2.37; N 4.40 0.56 6.15; N -2.63 3.64 6.14; N 3.17 3.18 6.16; Si -2.02 3.38 -6.54; Ti -1.83 -5.64 4.83; Si -5.57 -2.85 -4.46; Ti 4.80 5.56 2.45; Ti 4.65 3.90 4.90; Si 2.71 3.37 -6.50; Ti -2.87 0.28 7.28; Ti -1.62 -2.33 7.38; Ti 1.25 -2.53 7.41; Ti -1.25 2.71 7.37; Ti 1.66 2.49 7.39; Ti 2.88 -0.13 7.44; Si 3.95 5.41 -4.35; Si -4.41 -0.74 -6.64; Ti 0.38 4.76 -6.51; Si -4.35 1.99 -6.56; Ti 3.93 6.82 -2.21; Ti -5.97 -2.85 4.86; Si 5.12 -0.73 -6.56; N -6.11 -4.50 3.62; Si -1.95 -4.90 -6.55; Ti -4.58 -7.10 -0.11; N -4.59 -3.80 6.08; N 6.17 4.63 3.61; Si 5.18 2.02 -6.57; Ti -4.34 -3.47 -6.62; N 1.89 5.81 6.12; Ti -4.70 -5.46 4.84; N 1.29 -0.80 8.58; Si 6.40 5.43 -2.38; Si 4.86 7.25 0.13; N -1.60 -0.58 8.60; N 0.16 1.78 8.59; Ti 0.38 0.61 -8.76; Ti -4.44 -2.14 7.31; Ti 3.40 6.54 4.87; Ti -0.34 -4.92 7.34; Si 0.42 -2.15 -8.67; Ti 4.12 -2.75 7.44; Ti 0.38 5.09 7.34; Ti -4.13 2.88 7.40; Si 2.73 -0.82 -8.50; Ti -5.52 -5.54 -4.42; Ti 4.56 2.23 7.44; N 6.30 6.39 0.91; Ti -6.21 -6.12 2.36; Si -2.00 -0.78 -8.80; N -2.75 1.92 8.42; N 6.03 2.94 6.12; Si -1.97 2.06 -8.63; N -0.29 -3.26 8.64; Si 0.32 3.35 -8.64; Si -5.62 -6.99 -2.37; Ti -3.19 -4.71 7.33; N -4.82 -7.08 3.62; Si 2.79 2.09 -8.66; N 3.06 1.62 8.69; Si 2.79 6.14 -6.50; Ti 3.30 4.86 7.39; N -3.33 -6.38 6.12; N 4.89 7.27 3.64; N -4.26 -0.46 8.53; N 4.31 -1.10 8.46; N 4.77 5.57 6.12; N -3.10 -3.09 8.50; Ti 5.11 4.74 -6.56; N -1.12 4.36 8.53; Ti -1.97 -3.52 -8.76; Ti 2.84 -3.50 -8.55; N 2.55 -3.53 8.68; N 1.77 4.23 8.65; Ti -4.31 0.66 -8.83; Si 0.39 -4.94 -8.61; Si -4.35 -2.01 -8.74; Si -4.28 -6.21 -6.56; Ti -0.47 -1.55 9.99; N -6.38 -7.81 0.90; Ti 6.26 6.32 4.88; Ti -2.01 4.80 -8.71; Ti 5.11 0.61 -8.81; Si -4.35 3.40 -8.61; N -1.82 -5.64 8.42; Ti 2.74 4.76 -8.72; Si -2.93 -0.21 9.88; Ti 6.34 6.85 -4.40; Si -0.54 1.62 10.22; Si 1.81 -0.50 10.27; Ti 6.40 8.00 2.49; Ti -6.11 -4.49 7.33; N 4.72 3.84 8.63; Si 5.08 3.32 -8.73; Ti 6.15 4.60 7.35; Ti 1.73 2.71 10.14; N -6.21 -6.18 6.16; N -5.84 -2.92 8.61; Si -1.87 -6.22 -8.64; Si -4.36 -4.88 -8.71; Si 2.01 -2.89 10.31; Ti -2.92 2.74 10.18; Si 3.66 1.05 10.28; Si -3.01 -2.73 10.22; Si -0.41 -4.21 10.21; Si -0.61 4.12 10.24; Si 5.08 7.48 -6.47; N 3.37 6.51 8.44; Ti -6.30 -7.82 4.91; Ti 4.16 -1.41 10.35; Ti -4.81 -7.10 7.38; Ti -5.39 -1.35 9.96; Ti 4.87 7.24 7.38; N -4.73 -5.47 9.02; Si 1.74 5.34 10.13; Si 5.19 6.21 -8.59; Ti -2.80 -5.56 10.15; N 6.38 7.98 6.15; Si 4.41 4.39 10.28; Si 4.32 -4.20 10.41; Si -5.42 -4.03 9.97; Ti -6.70 -7.61 -6.51; N 6.25 6.22 8.47; Si -6.64 -6.25 -8.64; Ti 4.20 6.95 10.20; Si -5.29 -6.82 10.18; Si 6.48 5.82 10.21; N -6.33 -7.85 9.05"}, "notes_on_the_results": {"doubts": ["The clean interface is only metastable. "]}, "run_times": ["relaxations with the learned potential PET-MAD, which propose the guest's sites, 3 runs (96 to 253 atoms): 57 to 1,520 s each on 16 vCPUs (AMD EPYC).", "r²SCAN relaxation, 2 runs (96 atoms): 71 to 132 s each on 8 vCPUs (AMD EPYC).", "r²SCAN single point, with a search for lower electronic states, in the DFT code, 2 runs (96 atoms): 318 to 568 s each on 8 vCPUs (AMD EPYC, Intel Xeon).", "PBEsol stresses of the perfect crystal, for its lattice, in the DFT code (6 atoms): 76 s on 16 vCPUs (AMD EPYC).", "PBEsol single point, with a search for lower electronic states, in the DFT code, 2 runs (96 atoms): 182 to 204 s each on 8 vCPUs (AMD EPYC).", "RPBE stresses of the perfect crystal, for its lattice, in the DFT code (6 atoms): 59 s on 16 vCPUs (AMD EPYC).", "RPBE single point, with a search for lower electronic states, in the DFT code, 2 runs (96 atoms): 148 to 253 s each on 8 vCPUs (AMD EPYC).", "r²SCAN relaxation, 16 runs (253 atoms): 16 to 235 s each on one H200.", "r²SCAN relaxation, 9 runs (253 atoms): 335 to 614 s each on 16 vCPUs (AMD EPYC).", "r²SCAN single point, with a search for lower electronic states, in the DFT code (253 atoms): 701 s on 32 vCPUs (AMD EPYC).", "r²SCAN single point, with a search for lower electronic states, in the DFT code, 13 runs (253 atoms): 52 to 147 s each on one H200.", "PBEsol single point, with a search for lower electronic states, in the DFT code, 7 runs (253 atoms): 32 to 113 s each on one H200.", "RPBE single point, with a search for lower electronic states, in the DFT code, 7 runs (253 atoms): 31 to 85 s each on one H200."]}